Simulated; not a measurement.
{"formula": "Ca2Mn7P4", "space_group": "Pmn2_1", "property": "electric field gradients and quadrupole couplings", "method": {"name": "r²SCAN", "program": "dft", "known_error": "In our tests on 74 crystals, none a known magnet or with a U, 83 quadrupole couplings lay typically 10% from the measured ones, but small ones can be far off, and in four salts with nearly degenerate d orbitals Fe's Mössbauer splittings were mostly 1.6 to 3 times too large."}, "notes": ["The gradients are for atoms at rest. Vzz is the tensor's principal value of largest size. A coupling is the size of eQVzz/h, for the isotope's tabulated quadrupole moment Q (Stone, IAEA, INDC(NDS)-0833, 2021). A site's number counts its element's sites in the structure's order.", "The gradients are those of the magnetic state, whose order, uneven filling of the orbitals or slight distortion can give a site a gradient or an asymmetry that the structure's symmetry forbids. Where it makes a site's atoms differ, the largest is given. An NQR line leaves out the hyperfine field of that order, which would split it.", "The remaining notes are on the crystal's structure and ground state.", "A non-collinear magnetic order, of which none was calculated, may be lower.", "r²SCAN can give a metal moments that are too large, or that the real one lacks, and can choose the wrong order.", "r²SCAN's large moments on Mn made several metals' volumes over 5% too large in our tests."], "caution": "Some of these results are doubtful; see the notes after them.", "values": {"sites": {"Ca1": {"Vzz_1e21_V_per_m2": 1.34, "asymmetry": 0.46, "isotope": "43Ca", "quadrupole_coupling_size_MHz": 1.32, "highest_NQR_line_MHz": 0.276}, "Ca2": {"Vzz_1e21_V_per_m2": -0.98, "asymmetry": 0.79, "isotope": "43Ca", "quadrupole_coupling_size_MHz": 0.97, "highest_NQR_line_MHz": 0.194}, "Mn1": {"Vzz_1e21_V_per_m2": -1.16, "asymmetry": 0.26, "Vzz_axis": "at 38° to its shortest bond (to P)", "isotope": "55Mn", "quadrupole_coupling_size_MHz": 9.29, "highest_NQR_line_MHz": 2.75}, "Mn2": {"Vzz_1e21_V_per_m2": -3.07, "asymmetry": 0.52, "Vzz_axis": "at 17° to its shortest bond (to P)", "isotope": "55Mn", "quadrupole_coupling_size_MHz": 24.5, "highest_NQR_line_MHz": 7.01}, "Mn3": {"Vzz_1e21_V_per_m2": 1.51, "asymmetry": 0.16, "Vzz_axis": "at 61° to its shortest bond (to P)", "isotope": "55Mn", "quadrupole_coupling_size_MHz": 12.1, "highest_NQR_line_MHz": 3.6}, "Mn4": {"Vzz_1e21_V_per_m2": 1.97, "asymmetry": 0.12, "Vzz_axis": "at 72° to its shortest bond (to P)", "isotope": "55Mn", "quadrupole_coupling_size_MHz": 15.7, "highest_NQR_line_MHz": 4.7}, "Mn5": {"Vzz_1e21_V_per_m2": 3.35, "asymmetry": 0.82, "Vzz_axis": "at 82° to its shortest bond (to P)", "isotope": "55Mn", "quadrupole_coupling_size_MHz": 26.7, "highest_NQR_line_MHz": 7.28}, "Mn6": {"Vzz_1e21_V_per_m2": 1.79, "asymmetry": 0.2, "Vzz_axis": "at 51° to its shortest bond (to P)", "isotope": "55Mn", "quadrupole_coupling_size_MHz": 14.3, "highest_NQR_line_MHz": 4.26}, "Mn7": {"Vzz_1e21_V_per_m2": -2.33, "asymmetry": 0.87, "Vzz_axis": "at 15° to its shortest bond (to P)", "isotope": "55Mn", "quadrupole_coupling_size_MHz": 18.6, "highest_NQR_line_MHz": 5.02}, "P1": {"Vzz_1e21_V_per_m2": 1.5, "asymmetry": 0.45}, "P2": {"Vzz_1e21_V_per_m2": -1.02, "asymmetry": 0.22}, "P3": {"Vzz_1e21_V_per_m2": -1.61, "asymmetry": 0.91}, "P4": {"Vzz_1e21_V_per_m2": 1.6, "asymmetry": 0.66}}}, "structure": {"cell": {"a": 3.81, "b": 9.851, "c": 10.999}, "sites": [["Ca", "2a", 0, 0.0681, 0], ["Ca", "2a", 0, 0.4341, 0.2145], ["Mn", "2a", 0, 0.0959, 0.6824], ["Mn", "2a", 0, 0.1842, 0.4323], ["Mn", "2a", 0, 0.4036, 0.9213], ["Mn", "2a", 0, 0.4358, 0.5124], ["Mn", "2a", 0, 0.7476, 0.0919], ["Mn", "2a", 0, 0.7621, 0.321], ["Mn", "2a", 0, 0.8326, 0.7394], ["P", "2a", 0, 0.0099, 0.2865], ["P", "2a", 0, 0.3394, 0.7129], ["P", "2a", 0, 0.6525, 0.8946], ["P", "2a", 0, 0.6898, 0.5347]], "relaxed_in": "r²SCAN", "starting_structure": "a guess, made by putting other elements into another crystal's structure, and relaxing or resizing it with learned potentials"}, "ground_state": {"method": "r²SCAN", "program": "dft", "energy_above_hull_meV_per_atom": 94, "magnetic_order": "antiferromagnetic"}, "notes_on_the_results": {"notes": ["By Löwdin's projections, Mn2's d orbitals hold 5.72 electrons, and dxy + dx²−y² − (dxz + dyz)/2 − dz² is +0.01, with z along the axis of Vzz; Mn5's d orbitals hold 5.77 electrons, and dxy + dx²−y² − (dxz + dyz)/2 − dz² is +0.11, with z along the axis of Vzz; Mn7's d orbitals hold 5.67 electrons, and dxy + dx²−y² − (dxz + dyz)/2 − dz² is −0.02, with z along the axis of Vzz. These counts move charge from anions to cations, so they compare only between sites with like neighbours, and to about 0.03 electron. A positive imbalance makes Vzz more positive, but uneven p orbitals, which aren't counted, often outweigh it.", "At Ca1, Ca2, P1, P2, P3 and P4, a coarser mesh of k-points may change the gradient by up to a quarter, or by 0.04 × 10²¹ V/m² where it is small.", "Where the asymmetry is near 1, Vzz's sign and axis say little."]}, "run_times": {"this_property": ["r²SCAN single point with electric field gradients, 2 runs (26 atoms, spin-polarised): 2.8 min (144 k-points) and 3.6 min (240 k-points) on 16 vCPUs (Intel Xeon).", "r²SCAN single point (26 atoms, 240 k-points, spin-polarised): 4.5 min on 16 vCPUs (Intel Xeon).", "Together these used 2.9 vCPU-hours."]}}